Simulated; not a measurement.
{"material": "K(110) on Na₂O(110) (antifluorite structure)", "family": "metal films on oxides and halides", "design": {"metal": "K(110)", "substrate": "Na2O(110)"}, "interface": "K(110) on Na₂O(110) (antifluorite structure)", "metal_structure": "bcc", "model": "A clean film on a clean face, at 0 K. It is strained to a common cell with at least six of its atoms to a layer, and never to a smaller one or a multiple of that, even where the two lattices match, so it usually meets the face at many different sites. The work of adhesion is the work to part them, or twice the metal's surface energy if that is less. The contact angle follows from it by the Young–Dupré equation.", "method": "r²SCAN+rVV10 with PAW at 450 eV, in the DFT code. The learned potential PET-MAD searched for the face's reconstruction and the film's placing, and DFT relaxed the lowest that it found, with the ceramic's lower half held and the film's outer layers rigid. There is no dipole correction. Each material's crystal and surface energy, and an insulator's band edges, were calculated once beforehand, and aren't among this design's timed runs.", "check_against_measurements": {"summary": "The work of adhesion was compared with published wetting, mostly read at second hand (Harding 1970, Ogino 1973, Li 1992, Gladkikh 2015, and others). Nearly all is of liquid drops, whose works were divided by 0.78, the median ratio of the liquids' measured tensions to the calculated surface energies. On 46 pairs, changes were 0.73 J/m² off, against 0.84 for predicting none, but changes of substrate alone were no better than predicting none, and Fe, Co and Ni on silica came out about 1 J/m² too low. So the least change is supported only for a change of metal. A single contact angle, fitted to all pairs, does better, at 0.60. Pairs that reacted in the laboratory were left out, though some are allowed here, such as Ti on MgO. The angle was not scored, and the height and the barrier are unchecked. Three pairs that were found later, on Y₂O₃ and BaTiO₃, were missed by 0.4 to 0.6 J/m², and leave those figures nearly as they are. Only 16 of the listed crystals were compared, so the rest are unchecked, as are films of Sb, Bi and compounds.", "properties": {"work of adhesion": {"bar": "missed, with an error in a change of 0.73 J/m² where at most 0.45 was allowed, and 73% of signs right where 80% were needed", "least_change_taken_as_resolved": "0.8 J/m²"}}, "failed": {"a work of adhesion's change between two substrates": "an error in a change of 0.68 J/m², against a bar of 0.45 and 0.60 for predicting no change"}}, "known_limit": "The work to part is the strained film's, while the metal's surface energy is the unstrained one. The contact angle, the cap on the work of adhesion and any interface energy therefore mix the two, and may be biased where the strain changes the film's area by over 5%, as it does in this cell. The size of that bias wasn't calculated.", "warnings": ["A barrier below about 1 eV may be no barrier at all, since r²SCAN's Fermi level stops near its own conduction edge, which lies up to 0.8 eV below HSE06's."], "caution": "Some of these results are doubtful; see the notes after them.", "work_of_adhesion_J_per_m2": 0.26, "work_to_part_J_per_m2": 0.47, "work_to_part_before_sides_relax_J_per_m2": 0.61, "work_to_part_by_PET_MAD_J_per_m2": 0.41, "given_back_as_sides_relax_J_per_m2": {"film": 0.08, "ceramic": 0.06}, "contact_angle_degrees": 0, "metal_surface_energy_J_per_m2": 0.13, "ceramic_surface_energy_mean_of_both_faces_J_per_m2": 0.77, "first_layer_above_highest_ceramic_atom_angstrom": 2.55, "first_layer_to_nearest_ceramic_atom": {"K–Na": {"least_angstrom": 3.3, "mean_angstrom": 3.33, "film_atoms": 6, "film_atoms_near_the_least": 6, "near_means_within_angstrom": 0.35}, "K–O": {"least_angstrom": 2.65, "mean_angstrom": 2.65, "film_atoms": 6, "film_atoms_near_the_least": 6, "near_means_within_angstrom": 0.35}}, "in_the_top_angstrom_of_a_cell_of_the_bare_face": "2 Na and 1 O", "area_angstrom2": 127.3, "film_principal_strains": [0.0333, 0.0333], "angle_as_laid_between_film_shortest_in_plane_bond_and_face_shortest_repeat_degrees": 35.3, "k_mesh": [3, 2, 1], "electron_barrier_with_HSE06_edges_eV": 0.47, "ceramic_HSE06_gap_on_its_mesh_eV": 3.55, "barrier_range_over_the_middle_atoms_eV": 0.2, "barrier_definition": "The bulk's HSE06 conduction edge, lined up on the electrostatic potential at the slab's middle atoms, less the slab's r²SCAN+rVV10 Fermi level. The range is the span of those atoms' line-ups. That span is between single sites of a thin, relaxed slab, and isn't the mean's error. In 173 test designs the innermost atoms alone moved the mean by at most about 0.25 eV.", "bulk_HSE06_and_r2SCAN_edges_seconds_on_16_CPUs": 11, "crystals": ["Na₂O is indexed in Fm-3m, with a = 5.478 Å, as DFT relaxed it. It started from the Crystallography Open Database's entry 1010876, which PET-MAD relaxed first."], "structure_relaxed_by_PET_MAD": {"cell_angstrom": [[7.747, 5.478, 0.0], [-7.747, 10.956, 0.0], [0.0, 0.0, 32.599]], "elements": ["Na", "Na", "Na", "Na", "Na", "Na", "Na", "Na", "Na", "Na", "Na", "Na", "O", "O", "O", "O", "O", "O", "Na", "Na", "Na", "Na", "Na", "Na", "O", "O", "O", "O", "O", "O", "Na", "Na", "Na", "Na", "Na", "Na", "Na", "Na", "Na", "Na", "Na", "Na", "Na", "Na", "Na", "Na", "Na", "Na", "O", "O", "O", "O", "O", "O", "Na", "Na", "Na", "Na", "Na", "Na", "Na", "Na", "Na", "Na", "Na", "Na", "O", "O", "O", "O", "O", "O", "Na", "Na", "Na", "Na", "Na", "Na", "Na", "Na", "Na", "Na", "Na", "Na", "O", "O", "O", "O", "O", "O", "K", "K", "K", "K", "K", "K", "K", "K", "K", "K", "K", "K", "K", "K", "K", "K", "K", "K", "K", "K", "K", "K", "K", "K"], "positions_angstrom": [[-1.935, 9.682, 5.503], [5.812, 4.205, 5.503], [1.939, 4.205, 5.503], [1.939, 9.682, 5.503], [-5.808, 9.682, 5.503], [-1.935, 4.205, 5.503], [-1.938, 6.732, 5.5], [-1.938, 12.209, 5.5], [-5.811, 12.209, 5.5], [1.936, 6.732, 5.5], [1.936, 12.209, 5.5], [5.809, 6.732, 5.5], [3.873, 10.947, 5.656], [-3.873, 10.947, 5.656], [-0.0, 16.425, 5.656], [-0.0, 5.47, 5.656], [0.0, 10.947, 5.656], [3.873, 5.47, 5.656], [-3.874, 6.842, 7.475], [-3.874, 12.32, 7.475], [-0.0, 1.364, 7.475], [-0.0, 6.842, 7.475], [-0.0, 12.32, 7.475], [3.873, 6.842, 7.475], [-1.938, 8.212, 7.404], [-1.938, 13.69, 7.404], [1.935, 2.734, 7.404], [1.935, 8.212, 7.404], [1.935, 13.69, 7.404], [5.808, 8.212, 7.404], [-3.871, 9.575, 7.477], [3.876, 4.097, 7.477], [0.003, 4.097, 7.477], [0.003, 9.575, 7.477], [0.003, 15.053, 7.477], [3.876, 9.575, 7.477], [-1.937, 9.586, 9.41], [5.81, 4.108, 9.41], [1.937, 4.108, 9.41], [1.937, 9.586, 9.41], [-5.81, 9.586, 9.41], [-1.937, 4.108, 9.41], [-1.937, 6.847, 9.41], [-1.937, 12.325, 9.41], [1.937, 1.37, 9.41], [1.937, 6.847, 9.41], [1.937, 12.325, 9.41], [5.81, 6.847, 9.41], [-3.873, 5.478, 9.41], [-3.873, 10.956, 9.41], [0.0, 0.0, 9.41], [0.0, 5.478, 9.41], [0.0, 10.956, 9.41], [3.873, 5.478, 9.41], [-3.883, 6.83, 11.307], [-3.872, 12.308, 11.288], [0.005, 1.407, 11.353], [-0.001, 6.879, 11.353], [-0.004, 12.343, 11.36], [3.877, 6.838, 11.289], [-3.875, 9.551, 11.348], [3.884, 4.084, 11.35], [0.001, 4.129, 11.298], [-0.01, 9.596, 11.3], [-0.008, 15.074, 11.276], [3.874, 9.563, 11.354], [-1.943, 8.214, 11.416], [-1.936, 13.693, 11.415], [1.945, 2.743, 11.409], [1.938, 8.222, 11.41], [1.925, 13.692, 11.412], [5.812, 8.223, 11.41], [-1.868, 9.641, 13.266], [5.933, 4.178, 13.254], [1.865, 4.192, 13.245], [1.845, 9.662, 13.253], [-5.93, 9.67, 13.21], [-1.845, 4.185, 13.26], [-2.033, 6.786, 13.269], [-2.053, 12.256, 13.263], [-5.697, 12.28, 13.248], [2.048, 6.802, 13.247], [2.005, 12.269, 13.29], [5.721, 6.795, 13.246], [3.863, 10.873, 13.287], [-3.894, 10.854, 13.279], [0.004, 16.549, 13.285], [0.008, 5.578, 13.272], [-0.024, 11.028, 13.287], [3.888, 5.402, 13.271], [3.865, 10.106, 15.936], [7.854, 11.81, 15.873], [3.628, 15.392, 15.859], [-0.17, 11.649, 15.926], [0.073, 17.589, 15.869], [-3.732, 15.628, 15.866], [6.883, 9.109, 19.656], [2.954, 6.595, 19.664], [5.631, 13.675, 19.494], [1.758, 10.952, 19.894], [3.911, 18.157, 19.45], [0.108, 15.17, 19.521], [4.217, 10.094, 23.35], [8.091, 12.833, 23.35], [2.926, 14.659, 23.35], [-0.948, 11.92, 23.35], [1.635, 19.224, 23.35], [-2.239, 16.485, 23.35], [6.799, 9.181, 27.099], [2.926, 6.442, 27.099], [5.508, 13.746, 27.099], [1.635, 11.007, 27.099], [4.217, 18.311, 27.099], [0.344, 15.572, 27.099]]}, "structure_relaxed_by_DFT": {"cell_angstrom": [[7.747, 5.478, 0.0], [-7.747, 10.956, 0.0], [0.0, 0.0, 32.599]], "elements": ["Na", "Na", "Na", "Na", "Na", "Na", "Na", "Na", "Na", "Na", "Na", "Na", "O", "O", "O", "O", "O", "O", "Na", "Na", "Na", "Na", "Na", "Na", "O", "O", "O", "O", "O", "O", "Na", "Na", "Na", "Na", "Na", "Na", "Na", "Na", "Na", "Na", "Na", "Na", "Na", "Na", "Na", "Na", "Na", "Na", "O", "O", "O", "O", "O", "O", "Na", "Na", "Na", "Na", "Na", "Na", "Na", "Na", "Na", "Na", "Na", "Na", "O", "O", "O", "O", "O", "O", "Na", "Na", "Na", "Na", "Na", "Na", "Na", "Na", "Na", "Na", "Na", "Na", "O", "O", "O", "O", "O", "O", "K", "K", "K", "K", "K", "K", "K", "K", "K", "K", "K", "K", "K", "K", "K", "K", "K", "K", "K", "K", "K", "K", "K", "K"], "positions_angstrom": [[-1.935, 9.682, 5.503], [5.812, 4.205, 5.503], [1.939, 4.205, 5.503], [1.939, 9.682, 5.503], [-5.808, 9.682, 5.503], [-1.935, 4.205, 5.503], [-1.938, 6.732, 5.5], [-1.938, 12.209, 5.5], [-5.811, 12.209, 5.5], [1.936, 6.732, 5.5], [1.936, 12.209, 5.5], [5.809, 6.732, 5.5], [3.873, 10.947, 5.656], [-3.873, 10.947, 5.656], [0.0, 16.425, 5.656], [0.0, 5.47, 5.656], [0.0, 10.947, 5.656], [3.873, 5.47, 5.656], [-3.874, 6.842, 7.475], [-3.874, 12.32, 7.475], [-0.0, 1.364, 7.475], [-0.0, 6.842, 7.475], [-0.0, 12.32, 7.475], [3.873, 6.842, 7.475], [-1.938, 8.212, 7.404], [-1.938, 13.69, 7.404], [1.935, 2.734, 7.404], [1.935, 8.212, 7.404], [1.935, 13.69, 7.404], [5.808, 8.212, 7.404], [-3.871, 9.575, 7.477], [3.876, 4.097, 7.477], [0.003, 4.097, 7.477], [0.003, 9.575, 7.477], [0.003, 15.053, 7.477], [3.876, 9.575, 7.477], [-1.937, 9.586, 9.41], [5.81, 4.108, 9.41], [1.937, 4.108, 9.41], [1.937, 9.586, 9.41], [-5.81, 9.586, 9.41], [-1.937, 4.108, 9.41], [-1.937, 6.847, 9.41], [-1.937, 12.325, 9.41], [1.937, 1.37, 9.41], [1.937, 6.847, 9.41], [1.937, 12.325, 9.41], [5.81, 6.847, 9.41], [-3.873, 5.478, 9.41], [-3.873, 10.956, 9.41], [0.0, 0.0, 9.41], [0.0, 5.478, 9.41], [0.0, 10.956, 9.41], [3.873, 5.478, 9.41], [-3.878, 6.826, 11.332], [-3.867, 12.303, 11.317], [0.001, 1.407, 11.351], [-0.001, 6.876, 11.364], [-0.0, 12.351, 11.368], [3.867, 6.83, 11.315], [-3.877, 9.552, 11.36], [3.877, 4.079, 11.362], [0.0, 4.132, 11.328], [0.0, 9.606, 11.328], [-0.005, 15.088, 11.316], [3.873, 9.562, 11.365], [-1.937, 8.215, 11.376], [-1.935, 13.694, 11.377], [1.941, 2.741, 11.369], [1.937, 8.218, 11.378], [1.93, 13.695, 11.378], [5.807, 8.221, 11.37], [-1.872, 9.634, 13.273], [5.898, 4.161, 13.278], [1.871, 4.156, 13.28], [1.866, 9.641, 13.283], [-5.906, 9.641, 13.262], [-1.865, 4.159, 13.286], [-2.004, 6.795, 13.283], [-2.019, 12.271, 13.282], [-5.727, 12.276, 13.25], [2.014, 6.795, 13.272], [2.001, 12.278, 13.298], [5.726, 6.799, 13.243], [3.872, 10.894, 13.258], [-3.883, 10.882, 13.244], [-0.003, 16.521, 13.239], [0.006, 5.54, 13.254], [-0.007, 11.018, 13.259], [3.878, 5.411, 13.246], [3.886, 10.416, 15.882], [7.791, 11.516, 15.859], [3.789, 15.811, 15.83], [-0.069, 11.485, 15.88], [-0.009, 17.199, 15.806], [-3.817, 15.859, 15.842], [6.907, 8.968, 19.525], [2.934, 6.627, 19.668], [5.588, 13.68, 19.445], [1.729, 10.928, 19.849], [3.988, 18.34, 19.496], [0.253, 15.131, 19.562], [4.226, 10.084, 23.31], [8.1, 12.823, 23.31], [2.935, 14.649, 23.31], [-0.938, 11.91, 23.31], [1.644, 19.214, 23.31], [-2.23, 16.475, 23.31], [6.808, 9.171, 27.059], [2.935, 6.432, 27.059], [5.517, 13.736, 27.059], [1.644, 10.997, 27.059], [4.226, 18.301, 27.059], [0.353, 15.562, 27.059]]}, "work_of_adhesion_is_capped": "The calculated work to part is larger than the metal's own work of cohesion, so the work of adhesion is the latter. The work to part is the interface's, and a margin of under about 0.1 J/m² doesn't settle which would break first.", "notes_on_the_results": {"warnings": ["The first layer's atoms have moved sideways against one another by 1.4 Å in rms, so that layer has turned or rearranged under the rest of the film, and the results are for that structure. In PET-MAD this placing takes 0.41 J/m² to part, against a median of 0.41 for all 16."]}, "run_times": ["search of a film's placings with PET-MAD (114 atoms): 104 s on 16 vCPUs (AMD EPYC).", "r²SCAN+rVV10 relaxation of a slab, 5 runs (24 to 114 atoms): 11 to 481 s each on 16 vCPUs (AMD EPYC, Intel Xeon).", "r²SCAN+rVV10 levels of a slab (114 atoms): 53 s on 16 vCPUs (AMD EPYC)."]}